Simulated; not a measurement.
{"what": "The passage of one HF molecule from the gas through graphene with a six-atom hole (one ring) whose 6 rim atoms are replaced by N.", "series": ["Gases through graphene with a six-atom hole (one ring) whose 6 rim atoms are replaced by N (the gas changes)", "HF through openings in graphene (the opening changes)"], "method": "Plane-wave PAW DFT in VASP 6.6.1, with Gaussian smearing of 0.05 eV, and a correction of the energy for the cell's dipole. Structures, and every value that names no other method, are from r²SCAN+rVV10 on a shifted 2×2 k-mesh, at its own lattice constant. Structures, paths and vibrations are on quicker settings (450 eV, coarser grids and softer datasets), and the values under energies are single points at 500 eV. At each minimum and top the next lower total moment was tried too. So was the next higher, if the free guest and the empty sheet have that much, if moments were opposed, or if the gap for turning a spin was under 1.2 eV. Where a low-lying state had two or more unpaired electrons on separate atoms, one start with those opposed was tried as well. The values of HSE06+D3(BJ), rev-vdW-DF2, RPBE+D3(0) are single points at those structures, from r²SCAN+rVV10's lowest spin state and any of another total within 0.4 eV, and not their own minima or saddles. D3 is added by the library dftd3, with no three-body term. Each value under energies includes the change that r²SCAN+rVV10 gave on a shifted 4×4 k-mesh. The periodic cell is neutral, with one guest, and the sheet free-standing, with no substrate or field. Spin is collinear, with no spin–orbit coupling. Energies are static, with no zero-point or thermal terms, except where they say so.", "search": "The learned potential PET-MAD-S 1.6 proposed the structures. It relaxed the gas from 36 random places and turns within the sheet, each at a fixed height and within 3.0 Å of the defect's middle, and from ten above it. From 1 of the lowest of those in which the gas and the sheet stayed whole, it pulled the gas out to both sides, which gave 1 whole way through. r²SCAN+rVV10 followed the lowest from end to end, by our own optimiser: each image was relaxed across the path, with a spring to its proposed place, and the saddles of any highest humps were then converged with no spring. A saddle's order was tested only in the gas's own vibrations. Minima were relaxed in r²SCAN+rVV10 with every atom free and the cell fixed. No way was tried on which the gas comes out in pieces or changes atoms with the sheet, and reactions weren't searched for, so a lower route or minimum may exist.", "lab_check": "This kind missed four of its five marks against measurements, in r²SCAN+rVV10, one of them only for want of two rates. The barriers out of bilayer silica's cage for Ar, Kr and Xe are 1% under, 11% over and 22% over those that we infer from release temperatures on Ru (Zhong et al., Adv. Funct. Mater. 29, 1806583), so their rise from Ar to Xe is 57% too steep. Ten wells on graphene are 19% deeper in all than values scaled from graphite's, and neon's twice as deep. Three wells' heights are within 4%. Of twelve measured limits on rates through perfect sheets, ten are met, and for two we have no rate. We found no measured barrier for a known vacancy, boundary or hole, so those are unchecked.", "known_errors": "The search can miss a lower path or minimum. Eight random cases were searched again, harder and from another seed: seven gave the same within 2 meV, and one a top 16% higher. In cells 1.8 times as large, three cases on graphene and h-BN had tops and wells within 7%. The other functionals are at the main one's lattice constant, so part of their spread is strain. In graphene and h-BN, RPBE gains about 0.8 eV for each Å by which the sheet's bonds lengthen in all, which can be most of a low barrier, and rev-vdW-DF2 a third of that. On the chalcogenides that turns the relaxations' noise into up to 0.01 eV, or all of helium's well. ", "definitions": "Energies count from the free, relaxed gas and the empty sheet, unless they say otherwise. The path runs from above the sheet to below it. A height is that of the gas's centre of mass over the sheet's middle plane, as that lies about the opening. A well is a minimum in which the gas is whole, and none of its atoms lies within 1.2 times their covalent radii's sum of one of the sheet's. A minimum that fails that test counts as bonded, but for a noble gas's. The energy that is simply called the well's is that of the lowest before the path's first hump, or where the faces are alike, of any deeper one after its last, whose mirror image would come first. One within the opening is any between the first and last humps, and can lie outside the sheet. The contacts are the shortest, and the tightest for the atoms' covalent radii, and needn't be whole shells. An element's widening is the mean move, away from the gas and within the sheet's plane, of its atom that is nearest to the gas and any up to 0.3 Å further. A tilt is the angle of the line from its F to its H from the upward normal.", "empty_sheet": {"cell": "C60N6", "lattice_constant_A": 2.456, "faces_are_alike": true, "widest_straight_channel_radius_to_the_nuclei_A": 2.84, "buckling_A": 0.0, "cell_moment_muB": 0, "about": "It was relaxed from the lowest form that an earlier search, in our DFT code, had found from starts near the plain cut. One whose atoms have hopped to other sites could be lower.", "largest_move_as_the_opening_relaxed_A": 0.07}, "free_gas": {"bonds_A": ["F–H 0.928"], "moment_muB": 0}, "outcome": "In r²SCAN+rVV10 the top lies under the free gas, so it's a barrier only to a molecule that has settled in a well.", "energies": {"top_over_the_free_gas_eV": {"r²SCAN+rVV10": -0.181, "HSE06+D3(BJ)": -0.094, "rev-vdW-DF2": -0.091, "RPBE+D3(0)": -0.008}, "well_over_the_free_gas_eV": {"r²SCAN+rVV10": -0.56, "HSE06+D3(BJ)": -0.5, "rev-vdW-DF2": -0.53, "RPBE+D3(0)": -0.51}, "top_over_the_well_eV": {"r²SCAN+rVV10": 0.38, "HSE06+D3(BJ)": 0.41, "rev-vdW-DF2": 0.44, "RPBE+D3(0)": 0.5}}, "agreement": {"top_over_the_free_gas": "The 4 functionals span 0.17 eV (96% of r²SCAN+rVV10's value), and agree on the sign.", "well_over_the_free_gas": "The 4 functionals span 0.060 eV (11% of r²SCAN+rVV10's value), and agree on the sign."}, "the_gas's_vibrations_per_cm": {"about": "Harmonic, with the sheet held still, and negative where imaginary. Those under about 100 are within the noise.", "free": [4121], "at_the_top": [176, 195, 582, 771, 3631], "along_the_path": -97}, "what_zero_point_energy_would_add_to_the_top_eV": 0.077, "well_before_the_top": {"height_A": 1.96, "from_the_axis_A": 1.01, "tilt_degrees": 161, "own_bonds_A": ["F–H 0.950"], "closest_contacts_A": ["H to N 1.88"], "bader_charge_e": -0.04, "largest_move_of_a_sheet_atom_A": 0.03, "cell_moment_muB": 0}, "top_of_the_path": {"height_A": 0.02, "from_the_axis_A": 0.13, "tilt_degrees": 90, "own_bonds_A": ["F–H 0.947"], "closest_contacts_A": ["H to N 1.81"], "bader_charge_e": -0.06, "widening_A": {"N": 0.0}, "largest_move_of_a_sheet_atom_A": 0.01, "cell_moment_muB": 0, "energy_of_deforming_the_sheet_alone_eV": 0.0}, "path": {"about": "In r²SCAN+rVV10 on the quicker settings and the coarser mesh, with the smearing's entropy. Here energies count from the first image, in which the gas is already near the sheet, at about -0.24 eV from the free gas. The images include the saddles that were climbed. The others are only roughly relaxed, on springs, and can lie a few per cent over those. Of two humps that mirror each other only one was climbed.", "images_height_A": [3.52, 2.99, 2.45, 1.98, 1.65, 1.18, 0.6, 0.02, -0.57, -1.14, -1.63, -1.98, -2.45, -2.99, -3.53], "images_eV": [0.0, -0.13, -0.29, -0.34, -0.32, -0.23, -0.05, 0.05, -0.04, -0.22, -0.32, -0.34, -0.28, -0.13, 0.0], "images_tilt_degrees": [179, 178, 173, 164, 153, 135, 113, 90, 70, 46, 27, 16, 9, 4, 3], "saddles": [{"height_A": 0.02, "eV": 0.05}]}, "structures": {"about": "Cartesian positions in Å, from r²SCAN+rVV10, of the guest and then of 24 of the sheet's atoms about its way.", "cell": [[14.737, 0.0, 0.0], [-7.368, 12.762, 0.0], [0.0, 0.0, 14.0]], "empty": ["C -1.17 3.50 0.00", "N 0.00 2.84 0.00", "C 2.45 -2.76 0.00", "N 2.46 -1.42 0.00", "N 2.46 1.42 0.00", "C 3.62 0.74 0.00", "C 1.17 3.50 0.00", "C 2.45 2.76 0.00", "C 3.62 -0.74 0.00", "C -3.67 -3.53 0.00", "C -4.89 -1.41 0.00", "C -4.89 1.41 0.00", "C -3.62 0.74 0.00", "C -1.22 -4.94 0.00", "C -2.45 -2.76 0.00", "C -1.17 -3.50 0.00", "C -3.62 -0.74 0.00", "N -2.46 -1.42 0.00", "N -2.46 1.42 0.00", "C -3.67 3.53 0.00", "C -2.45 2.76 0.00", "C 1.22 -4.94 0.00", "N 0.00 -2.84 0.00", "C 1.17 -3.50 0.00"], "well_before_the_top": ["F -0.86 -0.49 2.00", "H -1.12 -0.65 1.10", "C -1.16 3.50 -0.01", "N 0.00 2.84 -0.02", "C 2.45 -2.76 -0.01", "N 2.46 -1.42 -0.02", "N 2.46 1.42 -0.03", "C 3.62 0.74 -0.02", "C 1.17 3.50 -0.02", "C 2.45 2.76 -0.02", "C 3.62 -0.74 -0.02", "C -3.67 -3.53 0.00", "C -4.89 -1.41 0.00", "C -4.89 1.41 0.01", "C -3.62 0.74 0.01", "C -1.22 -4.94 0.01", "C -2.45 -2.77 0.01", "C -1.17 -3.51 0.01", "C -3.62 -0.74 0.01", "N -2.46 -1.42 0.03", "N -2.46 1.42 0.00", "C -3.67 3.53 0.01", "C -2.45 2.76 0.00", "C 1.22 -4.94 0.01", "N 0.00 -2.84 0.00", "C 1.16 -3.50 0.00"], "top_of_the_path": ["F -0.07 -0.04 0.02", "H -0.89 -0.52 0.01", "C -1.16 3.51 0.00", "N 0.00 2.85 0.00", "C 2.46 -2.76 0.00", "N 2.47 -1.42 0.00", "N 2.46 1.42 0.00", "C 3.62 0.74 0.00", "C 1.16 3.51 0.00", "C 2.45 2.76 0.00", "C 3.62 -0.74 0.00", "C -3.66 -3.53 0.00", "C -4.89 -1.41 0.00", "C -4.89 1.41 0.00", "C -3.63 0.75 0.00", "C -1.22 -4.95 0.00", "C -2.45 -2.77 0.00", "C -1.17 -3.51 0.00", "C -3.62 -0.74 0.00", "N -2.46 -1.42 0.00", "N -2.47 1.42 0.00", "C -3.67 3.53 0.00", "C -2.45 2.76 0.00", "C 1.22 -4.94 0.00", "N 0.00 -2.85 0.00", "C 1.17 -3.51 0.00"]}, "run_times": ["r²SCAN+rVV10 relaxations of the perfect sheet's unit in VASP, at eight lattice constants (2 atoms): 292 s on 8 vCPUs (AMD EPYC).", "r²SCAN+rVV10 relaxation in VASP, with any trials of other spin states, 5 runs (66 to 68 atoms): 354 to 910 s each on 16 vCPUs (AMD EPYC, Intel Xeon).", "r²SCAN+rVV10 relaxation in VASP, with any trials of other spin states (2 atoms): 159 s on 8 vCPUs (Intel Xeon).", "a search for resting places and paths, by the learned potential PET-MAD-S 1.6 (68 atoms): 303 s on 8 vCPUs (Intel Xeon).", "r²SCAN+rVV10 relaxation of one image across its path, in VASP, 15 runs (68 atoms): 337 to 1,344 s each on 16 vCPUs (AMD EPYC, Intel Xeon).", "r²SCAN+rVV10 search for a saddle in VASP, with the guest's vibrations and any trials of other spin states there (68 atoms): 2,713 s on 16 vCPUs (AMD EPYC).", "single points in VASP, with any trials of other spin states, by r²SCAN+rVV10, rev-vdW-DF2, RPBE+D3(0), 3 runs (66 to 68 atoms): 1,938 to 2,685 s each on 16 vCPUs (AMD EPYC, Intel Xeon).", "single points in VASP, with any trials of other spin states, by r²SCAN+rVV10, HSE06+D3(BJ), 3 runs (66 to 68 atoms): 1,518 to 2,402 s each on 32 vCPUs (AMD EPYC).", "single points in VASP, with any trials of other spin states, by r²SCAN+rVV10 (66 atoms): 418 s on 16 vCPUs (AMD EPYC).", "the guest's vibrations by finite differences, in r²SCAN+rVV10, in VASP (2 atoms): 469 s on 8 vCPUs (AMD EPYC).", "single points in VASP, with any trials of other spin states, by r²SCAN+rVV10, rev-vdW-DF2, RPBE+D3(0) (2 atoms): 163 s on 8 vCPUs (AMD EPYC).", "single points in VASP, with any trials of other spin states, by r²SCAN+rVV10, HSE06+D3(BJ) (2 atoms): 154 s on 8 vCPUs (AMD EPYC).", "single points in VASP, with any trials of other spin states, by r²SCAN+rVV10 (2 atoms): 62 s on 8 vCPUs (AMD EPYC)."]}